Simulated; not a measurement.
{"formula": "NaLi3Ti2O6", "space_group": "C2/m", "property": "band gap", "method": {"name": "HSE06, without phonons or spin–orbit coupling, but for the values that name the coupling", "program": "dft"}, "notes": ["Coordinates of k are in the reciprocal axes of the conventional cell."], "values": {"band_gap_eV": 4.79, "gap_type": "indirect", "valence_top_at": "Γ", "conduction_bottom_at": "zone-boundary point k = (0.5, 0.5, −0.5)", "least_direct_gap_eV": 4.95, "least_direct_gap_at": "zone-boundary point k = (0, 1, 0)", "band_gap_with_spin_orbit_eV": 4.79}, "structure": {"cell": {"a": 5.096, "b": 8.9, "c": 5.327, "beta": 110.77}, "sites": [["Na", "2a", 0, 0, 0], ["Li", "2d", 0, 0.5, 0.5], ["Li", "4g", 0, 0.3367, 0], ["Ti", "4h", 0, 0.1677, 0.5], ["O", "4i", 0.2307, 0, 0.7133], ["O", "8j", 0.2405, 0.1845, 0.28]], "relaxed_in": "r²SCAN", "starting_structure": "a calculated one from the Open Quantum Materials Database"}, "ground_state": {"method": "r²SCAN", "program": "dft", "energy_above_hull_meV_per_atom": 19, "band_gap_eV": 3.59, "magnetic_order": "none"}, "notes_on_the_results": {"notes": ["Spin–orbit coupling doesn't change the gap in r²SCAN on this structure, and so is taken not to change HSE06's."], "on_the_method": {"known_error": "In our tests on 35 oxides of early transition metals to which it gave over 4 eV, HSE06's gap was always wider than the measured one, mostly an edge of absorption, by 1.0 eV on average."}}, "run_times": {"this_property": ["HSE06 single point with band energies (12 atoms, 60 k-points, bands at 4 k-points): 11 s on 16 vCPUs (Intel Xeon).", "r²SCAN+SOC single point with band energies (12 atoms, 100 k-points, with a search for the band edges over many further k-points): 10 s on 16 vCPUs (Intel Xeon).", "Together these used 5.6 vCPU-minutes.", "Of these, the runs added for a study of the band edges with spin–orbit coupling (methods run: r²SCAN+SOC) used 2.7 vCPU-minutes.", "A calculation may also rest on runs that weren't added for it."]}}